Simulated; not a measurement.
{"formula": "CoNiZn2", "space_group": "P4/mmm", "property": "Bader charges", "method": {"name": "r²SCAN, with Bader's analysis of the density", "program": "our DFT code", "known_error": "In our tests on over 100 crystals, our DFT code's and VASP's mean charges of an element differed by 0.01 e in the median, and by about 0.3 e at most, in perchlorates, where our DFT code's match a calculation with all the electrons."}, "notes": ["A Bader charge is not an oxidation state: in a salt it's usually smaller, and in an alloy it also counts how the atoms share the space.", "Our own script averages the atoms' charges, and gives any maximum of the density on a bond between two like atoms of a non-metal or metalloid to those atoms.", "Electrons between the atoms, as in an electride, count as an atom's unless the density has a maximum there.", "The remaining notes are on the crystal's structure and ground state.", "r²SCAN puts the magnetic metals Cr, Fe and Co too low in energy beside many of their compounds, so one that has been made can seem unstable, most of all where that element is among its competing phases.", "r²SCAN can give a metal moments that are too large, or that the real one lacks, and can choose the wrong order."], "caution": "The crystal's structure or ground state is in some doubt; see the notes after the results.", "values": {"mean_charges_e": {"Co": -0.04, "Ni": -0.26, "Zn": 0.15}, "mean_basin_volumes_Å3": {"Co": 12.3, "Ni": 12.0, "Zn": 11.6}}, "structure": {"cell": {"a": 2.686, "c": 6.583}, "sites": [["Co", "1a", 0, 0, 0], ["Ni", "1b", 0, 0, 0.5], ["Zn", "2h", 0.5, 0.5, 0.2581]], "relaxed_in": "r²SCAN", "starting_structure": "a calculated one from the Alexandria database"}, "ground_state": {"method": "r²SCAN", "program": "our DFT code", "energy_above_hull_meV_per_atom": 45, "magnetic_order": "ferromagnetic"}, "notes_on_the_results": {"notes": ["The remaining notes are on the crystal's structure and ground state.", "The crystal's relaxation moved far from the starting structure."]}, "run_times": {"this_property": ["Our DFT code, r²SCAN single point with Bader charges (4 atoms, 4,704 k-points, spin-polarised): 63 s on 16 vCPUs (AMD EPYC)."]}}